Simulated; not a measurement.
{"material": "amorphous Zr₀.₇Lu₀.₃O₁.₈₅ on GaN", "family": "amorphous insulators on GaN and silicon carbide", "design": {"channel": "GaN", "host": "Zr", "guest": "Lu", "share": 0.3, "nitrogen": 0}, "what": "one periodic stack of amorphous Zr₀.₇Lu₀.₃O₁.₈₅ and GaN(0001), with two interfaces", "formula": "Ga120Lu12Zr28H18N120O83", "method": "Quenched from the melt with the learned potential PET-MAD, and partly relaxed in r²SCAN with the channel's inner planes held. The barriers use this stack's line-up, HSE06 edges for the channel, and dielectric-dependent PBE0 edges for the vibrating glass. The channel is two mirrored halves, whose backs are capped with hydrogen and face each other across a gap.", "check_against_measurements": {"summary": "Barriers for holes were compared with 18 photoemission values from three groups, mostly of simple oxides on GaN. A change of insulator within one group's values was 0.63 eV off, against 1.03 eV for predicting no change, but among the metal oxides alone it was hardly better than predicting no change. Barriers for electrons failed the same check (1.6 eV off, no better than no change), and oxynitrides, the interface's own dipole and the other properties are unchecked.", "properties": {"barrier for holes": {"bar": "missed, with an error in a change of 0.63 eV, where 0.5 was allowed and predicting no change gives 1.03", "least_change_taken_as_resolved": "0.65 eV"}}, "failed": {"barrier for electrons": "an error in a change of 1.63 eV, against a bar of 0.50 and 1.60 for predicting no change"}}, "known_limit": "Against 12 measured cases on GaN and SiC, ten of this method's conduction edges were within about 0.8 eV, as often high as low. MgO's was about 3 eV too low, and that of an oxide of Al and Ti 1.5 eV too high. So a change in the barrier for electrons between insulators was no better than predicting none.", "caveats": ["By our own rule, a cell is partly crystallised if its cations' strongest Bragg peak is over half a perfect crystal's. Glassy ones have 0.15 to 0.4 of it, and some lie between.", "The hybrid's gaps of these glasses can miss those of real films by about 2 eV either way. Silica's is 9.9 eV against a measured 8.9 (Afanas'ev and Stesmans, 2000), and MgO's barriers on GaN are 2.3 eV for holes and 0.1 for electrons, against a measured 1.2 and 2.8 (Supardan and colleagues, 2019)."], "against_photoemission": "This very pair wasn't compared. In the check's ZrO₂ on GaN, the insulator's conduction edge over the channel's valence edge is 0.32 eV below one group's measured value, and the barrier for holes is 0.75 eV above one group's measured value. This design may miss by another amount.", "quench_ps": 13.8, "partly_crystallised": false, "strongest_bragg_peak_of_the_cations": 0.265, "barriers_ev": {"electrons": 1.518, "holes": 0.975}, "r2scan_gap_at_one_k_point_ev": 2.385, "largest_force_left_ev_angstrom": 0.095, "structure_from_learned_potential": {"lattice_angstrom": [[9.567, 5.524, 0.0], [-9.567, 5.524, 0.0], [0.0, 0.0, 45.873]], "sites_fractional": [["Ga", 0.9972, 0.496, 0.6038], ["Ga", 0.1655, 0.8322, 0.6116], ["Ga", 0.9964, 0.9966, 0.6114], ["Ga", 0.1754, 0.3343, 0.611], ["Ga", 0.33, 0.6641, 0.6126], ["Ga", 0.3323, 0.1609, 0.6102], ["Ga", 0.5073, 0.4998, 0.6111], ["Ga", 0.6619, 0.8275, 0.6095], ["Ga", 0.5037, 0.9957, 0.6151], ["Ga", 0.6661, 0.3238, 0.6139], ["Ga", 0.8346, 0.6702, 0.6118], ["Ga", 0.8351, 0.1644, 0.6148], ["N", 0.1643, 0.6643, 0.5973], ["N", 0.337, 0.9952, 0.5987], ["N", 0.165, 0.1629, 0.5972], ["N", 0.3394, 0.5033, 0.5978], ["N", 0.4952, 0.8295, 0.5977], ["N", 0.5021, 0.328, 0.5978], ["N", 0.6687, 0.6649, 0.5962], ["N", 0.8303, 0.9985, 0.5981], ["N", 0.6687, 0.1609, 0.5987], ["N", 0.8301, 0.4978, 0.5985], ["N", 0.0009, 0.8325, 0.597], ["N", 0.0027, 0.3306, 0.5984], ["Ga", 0.1684, 0.6683, 0.5542], ["Ga", 0.335, 0.9995, 0.5556], ["Ga", 0.1664, 0.1656, 0.5548], ["Ga", 0.3349, 0.5012, 0.5552], ["Ga", 0.4993, 0.8337, 0.5553], ["Ga", 0.5006, 0.3326, 0.5553], ["Ga", 0.6667, 0.6664, 0.5544], ["Ga", 0.833, 0.0002, 0.5554], ["Ga", 0.6666, 0.1653, 0.5561], ["Ga", 0.8304, 0.4996, 0.5547], ["Ga", 0.0, 0.8334, 0.5549], ["Ga", 0.9998, 0.3303, 0.5546], ["N", 0.0, 0.5, 0.5411], ["N", 0.1667, 0.8333, 0.5411], ["N", 0.0, 0.0, 0.5411], ["N", 0.1667, 0.3333, 0.5411], ["N", 0.3333, 0.6667, 0.5411], ["N", 0.3333, 0.1667, 0.5411], ["N", 0.5, 0.5, 0.5411], ["N", 0.6667, 0.8333, 0.5411], ["N", 0.5, 0.0, 0.5411], ["N", 0.6667, 0.3333, 0.5411], ["N", 0.8333, 0.6667, 0.5411], ["N", 0.8333, 0.1667, 0.5411], ["Ga", 0.0, 0.5, 0.4984], ["Ga", 0.1667, 0.8333, 0.4984], ["Ga", 0.0, 0.0, 0.4984], ["Ga", 0.1667, 0.3333, 0.4984], ["Ga", 0.3333, 0.6667, 0.4984], ["Ga", 0.3333, 0.1667, 0.4984], ["Ga", 0.5, 0.5, 0.4984], ["Ga", 0.6667, 0.8333, 0.4984], ["Ga", 0.5, 0.0, 0.4984], ["Ga", 0.6667, 0.3333, 0.4984], ["Ga", 0.8333, 0.6667, 0.4984], ["Ga", 0.8333, 0.1667, 0.4984], ["N", 0.1667, 0.6667, 0.4845], ["N", 0.3333, 1.0, 0.4845], ["N", 0.1667, 0.1667, 0.4845], ["N", 0.3333, 0.5, 0.4845], ["N", 0.5, 0.8333, 0.4845], ["N", 0.5, 0.3333, 0.4845], ["N", 0.6667, 0.6667, 0.4845], ["N", 0.8333, 1.0, 0.4845], ["N", 0.6667, 0.1667, 0.4845], ["N", 0.8333, 0.5, 0.4845], ["N", 0.0, 0.8333, 0.4845], ["N", 1.0, 0.3333, 0.4845], ["Ga", 0.1667, 0.6667, 0.4418], ["Ga", 0.3333, 1.0, 0.4418], ["Ga", 0.1667, 0.1667, 0.4418], ["Ga", 0.3333, 0.5, 0.4418], ["Ga", 0.5, 0.8333, 0.4418], ["Ga", 0.5, 0.3333, 0.4418], ["Ga", 0.6667, 0.6667, 0.4418], ["Ga", 0.8333, 1.0, 0.4418], ["Ga", 0.6667, 0.1667, 0.4418], ["Ga", 0.8333, 0.5, 0.4418], ["Ga", 0.0, 0.8333, 0.4418], ["Ga", 1.0, 0.3333, 0.4418], ["N", 0.0, 0.5, 0.4278], ["N", 0.1667, 0.8333, 0.4278], ["N", 0.0, 0.0, 0.4278], ["N", 0.1667, 0.3333, 0.4278], ["N", 0.3333, 0.6667, 0.4278], ["N", 0.3333, 0.1667, 0.4278], ["N", 0.5, 0.5, 0.4278], ["N", 0.6667, 0.8333, 0.4278], ["N", 0.5, 0.0, 0.4278], ["N", 0.6667, 0.3333, 0.4278], ["N", 0.8333, 0.6667, 0.4278], ["N", 0.8333, 0.1667, 0.4278], ["Ga", 0.0, 0.5, 0.3852], ["Ga", 0.1667, 0.8333, 0.3852], ["Ga", 0.0, 0.0, 0.3852], ["Ga", 0.1667, 0.3333, 0.3852], ["Ga", 0.3333, 0.6667, 0.3852], ["Ga", 0.3333, 0.1667, 0.3852], ["Ga", 0.5, 0.5, 0.3852], ["Ga", 0.6667, 0.8333, 0.3852], ["Ga", 0.5, 0.0, 0.3852], ["Ga", 0.6667, 0.3333, 0.3852], ["Ga", 0.8333, 0.6667, 0.3852], ["Ga", 0.8333, 0.1667, 0.3852], ["N", 0.1667, 0.6667, 0.3712], ["N", 0.3333, 1.0, 0.3712], ["N", 0.1667, 0.1667, 0.3712], ["N", 0.3333, 0.5, 0.3712], ["N", 0.5, 0.8333, 0.3712], ["N", 0.5, 0.3333, 0.3712], ["N", 0.6667, 0.6667, 0.3712], ["N", 0.8333, 1.0, 0.3712], ["N", 0.6667, 0.1667, 0.3712], ["N", 0.8333, 0.5, 0.3712], ["N", 0.0, 0.8333, 0.3712], ["N", 1.0, 0.3333, 0.3712], ["H", 0.3333, 1.0, 0.349], ["H", 0.1667, 0.1667, 0.349], ["H", 0.3333, 0.5, 0.349], ["H", 0.5, 0.8333, 0.349], ["H", 0.6667, 0.6667, 0.349], ["H", 0.6667, 0.1667, 0.349], ["H", 0.8333, 0.5, 0.349], ["H", 0.0, 0.8333, 0.349], ["H", 1.0, 0.3333, 0.349], ["Ga", 0.9996, 0.4996, 0.9991], ["Ga", 0.1628, 0.8328, 0.9982], ["Ga", 0.9966, 0.996, 0.0001], ["Ga", 0.1698, 0.3325, 0.0004], ["Ga", 0.3321, 0.6682, 0.9995], ["Ga", 0.3335, 0.1668, 0.0015], ["Ga", 0.5029, 0.5097, 0.999], ["Ga", 0.6667, 0.8395, 0.0004], ["Ga", 0.494, 0.9969, 0.0007], ["Ga", 0.6655, 0.3257, 0.9987], ["Ga", 0.8302, 0.6605, 0.9997], ["Ga", 0.8353, 0.1674, 0.0025], ["N", 0.1643, 0.668, 0.013], ["N", 0.3276, 0.9971, 0.014], ["N", 0.1643, 0.164, 0.0139], ["N", 0.3337, 0.5018, 0.0136], ["N", 0.4969, 0.8325, 0.0144], ["N", 0.5026, 0.3388, 0.0126], ["N", 0.6686, 0.6713, 0.0132], ["N", 0.834, 0.0001, 0.0149], ["N", 0.6635, 0.161, 0.0146], ["N", 0.8312, 0.4944, 0.0135], ["N", 0.9972, 0.8282, 0.0138], ["N", 0.0044, 0.3363, 0.0141], ["Ga", 0.1663, 0.6672, 0.056], ["Ga", 0.3321, 0.9988, 0.0566], ["Ga", 0.1659, 0.1661, 0.0566], ["Ga", 0.3337, 0.5006, 0.0564], ["Ga", 0.4995, 0.8332, 0.0567], ["Ga", 0.5013, 0.3349, 0.056], ["Ga", 0.6672, 0.6673, 0.0563], ["Ga", 0.8335, 0.9996, 0.057], ["Ga", 0.666, 0.1661, 0.0568], ["Ga", 0.8332, 0.499, 0.0561], ["Ga", 0.0001, 0.8324, 0.0563], ["Ga", 0.0012, 0.3345, 0.0567], ["N", 0.0, 0.5, 0.0706], ["N", 0.1667, 0.8333, 0.0706], ["N", 0.0, 0.0, 0.0706], ["N", 0.1667, 0.3333, 0.0706], ["N", 0.3333, 0.6667, 0.0706], ["N", 0.3333, 0.1667, 0.0706], ["N", 0.5, 0.5, 0.0706], ["N", 0.6667, 0.8333, 0.0706], ["N", 0.5, 0.0, 0.0706], ["N", 0.6667, 0.3333, 0.0706], ["N", 0.8333, 0.6667, 0.0706], ["N", 0.8333, 0.1667, 0.0706], ["Ga", 0.0, 0.5, 0.1132], ["Ga", 0.1667, 0.8333, 0.1132], ["Ga", 0.0, 0.0, 0.1132], ["Ga", 0.1667, 0.3333, 0.1132], ["Ga", 0.3333, 0.6667, 0.1132], ["Ga", 0.3333, 0.1667, 0.1132], ["Ga", 0.5, 0.5, 0.1132], ["Ga", 0.6667, 0.8333, 0.1132], ["Ga", 0.5, 0.0, 0.1132], ["Ga", 0.6667, 0.3333, 0.1132], ["Ga", 0.8333, 0.6667, 0.1132], ["Ga", 0.8333, 0.1667, 0.1132], ["N", 0.1667, 0.6667, 0.1272], ["N", 0.3333, 1.0, 0.1272], ["N", 0.1667, 0.1667, 0.1272], ["N", 0.3333, 0.5, 0.1272], ["N", 0.5, 0.8333, 0.1272], ["N", 0.5, 0.3333, 0.1272], ["N", 0.6667, 0.6667, 0.1272], ["N", 0.8333, 1.0, 0.1272], ["N", 0.6667, 0.1667, 0.1272], ["N", 0.8333, 0.5, 0.1272], ["N", 0.0, 0.8333, 0.1272], ["N", 1.0, 0.3333, 0.1272], ["Ga", 0.1667, 0.6667, 0.1699], ["Ga", 0.3333, 1.0, 0.1699], ["Ga", 0.1667, 0.1667, 0.1699], ["Ga", 0.3333, 0.5, 0.1699], ["Ga", 0.5, 0.8333, 0.1699], ["Ga", 0.5, 0.3333, 0.1699], ["Ga", 0.6667, 0.6667, 0.1699], ["Ga", 0.8333, 1.0, 0.1699], ["Ga", 0.6667, 0.1667, 0.1699], ["Ga", 0.8333, 0.5, 0.1699], ["Ga", 0.0, 0.8333, 0.1699], ["Ga", 1.0, 0.3333, 0.1699], ["N", 0.0, 0.5, 0.1838], ["N", 0.1667, 0.8333, 0.1838], ["N", 0.0, 0.0, 0.1838], ["N", 0.1667, 0.3333, 0.1838], ["N", 0.3333, 0.6667, 0.1838], ["N", 0.3333, 0.1667, 0.1838], ["N", 0.5, 0.5, 0.1838], ["N", 0.6667, 0.8333, 0.1838], ["N", 0.5, 0.0, 0.1838], ["N", 0.6667, 0.3333, 0.1838], ["N", 0.8333, 0.6667, 0.1838], ["N", 0.8333, 0.1667, 0.1838], ["Ga", 0.0, 0.5, 0.2265], ["Ga", 0.1667, 0.8333, 0.2265], ["Ga", 0.0, 0.0, 0.2265], ["Ga", 0.1667, 0.3333, 0.2265], ["Ga", 0.3333, 0.6667, 0.2265], ["Ga", 0.3333, 0.1667, 0.2265], ["Ga", 0.5, 0.5, 0.2265], ["Ga", 0.6667, 0.8333, 0.2265], ["Ga", 0.5, 0.0, 0.2265], ["Ga", 0.6667, 0.3333, 0.2265], ["Ga", 0.8333, 0.6667, 0.2265], ["Ga", 0.8333, 0.1667, 0.2265], ["N", 0.1667, 0.6667, 0.2404], ["N", 0.3333, 1.0, 0.2404], ["N", 0.1667, 0.1667, 0.2404], ["N", 0.3333, 0.5, 0.2404], ["N", 0.5, 0.8333, 0.2404], ["N", 0.5, 0.3333, 0.2404], ["N", 0.6667, 0.6667, 0.2404], ["N", 0.8333, 1.0, 0.2404], ["N", 0.6667, 0.1667, 0.2404], ["N", 0.8333, 0.5, 0.2404], ["N", 0.0, 0.8333, 0.2404], ["N", 1.0, 0.3333, 0.2404], ["H", 0.3333, 1.0, 0.2627], ["H", 0.1667, 0.1667, 0.2627], ["H", 0.3333, 0.5, 0.2627], ["H", 0.5, 0.8333, 0.2627], ["H", 0.6667, 0.6667, 0.2627], ["H", 0.6667, 0.1667, 0.2627], ["H", 0.8333, 0.5, 0.2627], ["H", 0.0, 0.8333, 0.2627], ["H", 1.0, 0.3333, 0.2627], ["O", 0.1525, 0.8283, 0.6517], ["Zr", 0.3006, 0.5894, 0.7407], ["O", 0.1776, 0.6539, 0.7987], ["O", 0.7313, 0.506, 0.8631], ["O", 0.5497, 0.2748, 0.8424], ["O", 0.7504, 0.8258, 0.7569], ["O", 0.4141, 0.7258, 0.847], ["O", 0.7371, 0.3505, 0.7166], ["O", 0.1995, 0.2125, 0.7011], ["O", 0.9742, 0.1725, 0.9074], ["O", 0.898, 0.2377, 0.716], ["O", 0.3968, 0.6842, 0.9027], ["O", 0.282, 0.2016, 0.7907], ["Zr", 0.8527, 0.8355, 0.8689], ["O", 0.9863, 0.2466, 0.808], ["Zr", 0.8788, 0.2163, 0.8724], ["O", 0.1274, 0.6418, 0.7381], ["Zr", 0.5516, 0.2462, 0.7398], ["Zr", 0.3668, 0.821, 0.8082], ["O", 0.1304, 0.4817, 0.6986], ["O", 0.1849, 0.3287, 0.9589], ["O", 0.7078, 0.7933, 0.8362], ["O", 0.3851, 0.9487, 0.8424], ["O", 0.0379, 0.0788, 0.758], ["Zr", 0.7908, 0.8151, 0.6771], ["Zr", 0.2758, 0.5257, 0.8714], ["Zr", 0.6978, 0.427, 0.8167], ["O", 0.3218, 0.1674, 0.907], ["O", 0.6316, 0.7903, 0.6492], ["O", 0.5621, 0.4068, 0.9146], ["O", 0.6273, 0.5484, 0.8018], ["Lu", 0.6692, 0.094, 0.9366], ["Lu", 0.388, 0.1226, 0.817], ["O", 0.1856, 0.3761, 0.7524], ["O", 0.9673, 0.7695, 0.8511], ["Lu", 0.6911, 0.1459, 0.684], ["O", 0.5618, 0.8453, 0.8017], ["O", 0.7115, 0.6547, 0.7045], ["Zr", 0.5103, 0.6346, 0.817], ["O", 0.6932, 0.3115, 0.6529], ["Lu", 0.7686, 0.455, 0.9296], ["O", 0.5315, 0.9843, 0.6553], ["Zr", 0.9441, 0.872, 0.7456], ["O", 0.0135, 0.4978, 0.9579], ["Lu", 0.141, 0.9955, 0.6783], ["O", 0.3154, 0.1503, 0.6507], ["O", 0.0958, 0.319, 0.8604], ["Zr", 0.9568, 0.8124, 0.9353], ["Zr", 0.4807, 0.3547, 0.874], ["O", 0.2095, 0.3443, 0.6501], ["Zr", 0.0114, 0.6474, 0.7746], ["O", 0.9511, 0.9342, 0.7051], ["Zr", 0.3724, 0.3452, 0.9378], ["O", 0.2643, 0.4815, 0.8215], ["O", 0.7002, 0.0686, 0.8501], ["Zr", 0.1548, 0.6991, 0.6831], ["O", 0.283, 0.1973, 0.8505], ["O", 0.8575, 0.1787, 0.9627], ["O", 0.6695, 0.9226, 0.7008], ["O", 0.4644, 0.5107, 0.8555], ["Lu", 0.9516, 0.2176, 0.7619], ["O", 0.3867, 0.7903, 0.7586], ["O", 0.325, 0.6806, 0.9596], ["O", 0.8639, 0.1819, 0.6548], ["Zr", 0.374, 0.3261, 0.6729], ["Zr", 0.76, 0.9907, 0.8191], ["O", 0.9457, 0.5634, 0.6878], ["Lu", 0.1349, 0.1485, 0.886], ["O", 0.4957, 0.5365, 0.9577], ["O", 0.4465, 0.633, 0.7114], ["O", 0.6063, 0.2845, 0.7839], ["O", 0.5472, 0.0618, 0.7295], ["O", 0.9538, 0.4242, 0.7678], ["Zr", 0.2564, 0.2338, 0.7486], ["O", 0.3327, 0.1032, 0.735], ["O", 0.6507, 0.8643, 0.9609], ["Zr", 0.9431, 0.5896, 0.8653], ["O", 0.4749, 0.0041, 0.9604], ["Zr", 0.4564, 0.8886, 0.88], ["O", 0.9751, 0.9774, 0.6512], ["O", 0.1413, 0.8517, 0.7084], ["O", 0.6284, 0.9195, 0.905], ["O", 0.5109, 0.0751, 0.904], ["Zr", 0.9508, 0.445, 0.722], ["Lu", 0.0505, 0.2679, 0.6821], ["Zr", 0.0526, 0.4554, 0.8193], ["O", 0.3446, 0.8079, 0.7044], ["O", 0.758, 0.0667, 0.7786], ["O", 0.5293, 0.4808, 0.6504], ["O", 0.3049, 0.3793, 0.8992], ["Lu", 0.6214, 0.5967, 0.7499], ["O", 0.8805, 0.371, 0.8486], ["Lu", 0.1803, 0.2629, 0.8206], ["O", 0.8229, 0.6354, 0.9593], ["Zr", 0.297, 0.9046, 0.7407], ["O", 0.9142, 0.5518, 0.8136], ["O", 0.28, 0.8416, 0.905], ["Zr", 0.1865, 0.6629, 0.9312], ["Zr", 0.3464, 0.0236, 0.9307], ["O", 0.3747, 0.9791, 0.7848], ["O", 0.1534, 0.8325, 0.955], ["O", 0.8216, 0.6798, 0.6514], ["Zr", 0.4869, 0.794, 0.6784], ["O", 0.1072, 0.8548, 0.7666], ["O", 0.9772, 0.9572, 0.9611], ["Zr", 0.0148, 0.32, 0.9374], ["O", 0.4638, 0.3773, 0.7467], ["O", 0.3066, 0.6806, 0.6524], ["Lu", 0.6125, 0.9142, 0.7496], ["O", 0.6751, 0.296, 0.9597], ["O", 0.1284, 0.5854, 0.8558], ["Lu", 0.7179, 0.4854, 0.6793], ["O", 0.0243, 0.9334, 0.8989], ["O", 0.93, 0.0371, 0.8522], ["O", 0.3397, 0.1721, 0.9612], ["O", 0.9676, 0.6342, 0.9089], ["O", 0.5122, 0.3131, 0.697], ["O", 0.848, 0.6428, 0.7546], ["O", 0.8231, 0.2903, 0.9093], ["Zr", 0.5773, 0.7368, 0.9282], ["O", 0.7533, 0.7479, 0.9094], ["O", 0.1328, 0.4864, 0.9087], ["O", 0.4487, 0.6039, 0.773]]}, "structure_after_r2scan": {"lattice_angstrom": [[9.567, 5.524, 0.0], [-9.567, 5.524, 0.0], [0.0, 0.0, 45.873]], "sites_fractional": [["Ga", 0.9975, 0.498, 0.605], ["Ga", 0.1651, 0.8344, 0.6127], ["Ga", 0.9968, 0.0005, 0.6121], ["Ga", 0.1762, 0.3362, 0.6109], ["Ga", 0.3307, 0.6673, 0.6128], ["Ga", 0.3327, 0.163, 0.6109], ["Ga", 0.5069, 0.5025, 0.6115], ["Ga", 0.6616, 0.8293, 0.6102], ["Ga", 0.5048, 0.9996, 0.6146], ["Ga", 0.6673, 0.3287, 0.614], ["Ga", 0.8343, 0.6747, 0.6126], ["Ga", 0.8334, 0.1652, 0.614], ["N", 0.1643, 0.6669, 0.5978], ["N", 0.3363, 0.997, 0.5989], ["N", 0.166, 0.1646, 0.5972], ["N", 0.3396, 0.5061, 0.5979], ["N", 0.496, 0.8323, 0.5977], ["N", 0.5017, 0.3305, 0.598], ["N", 0.6683, 0.6672, 0.5964], ["N", 0.83, 0.9993, 0.598], ["N", 0.669, 0.1655, 0.5984], ["N", 0.8315, 0.5024, 0.5988], ["N", 0.0015, 0.8361, 0.5976], ["N", 0.0031, 0.3326, 0.5984], ["Ga", 0.1683, 0.6686, 0.5546], ["Ga", 0.3347, 0.9997, 0.5559], ["Ga", 0.1664, 0.1656, 0.555], ["Ga", 0.3351, 0.5017, 0.5554], ["Ga", 0.4995, 0.8339, 0.5555], ["Ga", 0.5004, 0.3328, 0.5556], ["Ga", 0.6667, 0.6667, 0.5547], ["Ga", 0.8329, 0.0, 0.5555], ["Ga", 0.6665, 0.166, 0.556], ["Ga", 0.8307, 0.5004, 0.5551], ["Ga", 0.0001, 0.8339, 0.5554], ["Ga", 0.0, 0.331, 0.5548], ["N", 0.0, 0.5, 0.5411], ["N", 0.1667, 0.8333, 0.5411], ["N", 0.0, 0.0, 0.5411], ["N", 0.1667, 0.3333, 0.5411], ["N", 0.3333, 0.6667, 0.5411], ["N", 0.3333, 0.1667, 0.5411], ["N", 0.5, 0.5, 0.5411], ["N", 0.6667, 0.8333, 0.5411], ["N", 0.5, 0.0, 0.5411], ["N", 0.6667, 0.3333, 0.5411], ["N", 0.8333, 0.6667, 0.5411], ["N", 0.8333, 0.1667, 0.5411], ["Ga", 0.0, 0.5, 0.4984], ["Ga", 0.1667, 0.8333, 0.4984], ["Ga", 0.0, 0.0, 0.4984], ["Ga", 0.1667, 0.3333, 0.4984], ["Ga", 0.3333, 0.6667, 0.4984], ["Ga", 0.3333, 0.1667, 0.4984], ["Ga", 0.5, 0.5, 0.4984], ["Ga", 0.6667, 0.8333, 0.4984], ["Ga", 0.5, 0.0, 0.4984], ["Ga", 0.6667, 0.3333, 0.4984], ["Ga", 0.8333, 0.6667, 0.4984], ["Ga", 0.8333, 0.1667, 0.4984], ["N", 0.1667, 0.6667, 0.4845], ["N", 0.3333, 1.0, 0.4845], ["N", 0.1667, 0.1667, 0.4845], ["N", 0.3333, 0.5, 0.4845], ["N", 0.5, 0.8333, 0.4845], ["N", 0.5, 0.3333, 0.4845], ["N", 0.6667, 0.6667, 0.4845], ["N", 0.8333, 1.0, 0.4845], ["N", 0.6667, 0.1667, 0.4845], ["N", 0.8333, 0.5, 0.4845], ["N", 0.0, 0.8333, 0.4845], ["N", 1.0, 0.3333, 0.4845], ["Ga", 0.1667, 0.6667, 0.4418], ["Ga", 0.3333, 1.0, 0.4418], ["Ga", 0.1667, 0.1667, 0.4418], ["Ga", 0.3333, 0.5, 0.4418], ["Ga", 0.5, 0.8333, 0.4418], ["Ga", 0.5, 0.3333, 0.4418], ["Ga", 0.6667, 0.6667, 0.4418], ["Ga", 0.8333, 1.0, 0.4418], ["Ga", 0.6667, 0.1667, 0.4418], ["Ga", 0.8333, 0.5, 0.4418], ["Ga", 0.0, 0.8333, 0.4418], ["Ga", 1.0, 0.3333, 0.4418], ["N", 0.0, 0.5, 0.4278], ["N", 0.1667, 0.8333, 0.4278], ["N", 0.0, 0.0, 0.4278], ["N", 0.1667, 0.3333, 0.4278], ["N", 0.3333, 0.6667, 0.4278], ["N", 0.3333, 0.1667, 0.4278], ["N", 0.5, 0.5, 0.4278], ["N", 0.6667, 0.8333, 0.4278], ["N", 0.5, 0.0, 0.4278], ["N", 0.6667, 0.3333, 0.4278], ["N", 0.8333, 0.6667, 0.4278], ["N", 0.8333, 0.1667, 0.4278], ["Ga", 0.0, 0.5, 0.3852], ["Ga", 0.1667, 0.8333, 0.3852], ["Ga", 0.0, 0.0, 0.3852], ["Ga", 0.1667, 0.3333, 0.3852], ["Ga", 0.3333, 0.6667, 0.3852], ["Ga", 0.3333, 0.1667, 0.3852], ["Ga", 0.5, 0.5, 0.3852], ["Ga", 0.6667, 0.8333, 0.3852], ["Ga", 0.5, 0.0, 0.3852], ["Ga", 0.6667, 0.3333, 0.3852], ["Ga", 0.8333, 0.6667, 0.3852], ["Ga", 0.8333, 0.1667, 0.3852], ["N", 0.1667, 0.6667, 0.3712], ["N", 0.3333, 1.0, 0.3712], ["N", 0.1667, 0.1667, 0.3712], ["N", 0.3333, 0.5, 0.3712], ["N", 0.5, 0.8333, 0.3712], ["N", 0.5, 0.3333, 0.3712], ["N", 0.6667, 0.6667, 0.3712], ["N", 0.8333, 1.0, 0.3712], ["N", 0.6667, 0.1667, 0.3712], ["N", 0.8333, 0.5, 0.3712], ["N", 0.0, 0.8333, 0.3712], ["N", 1.0, 0.3333, 0.3712], ["H", 0.3333, 1.0, 0.349], ["H", 0.1667, 0.1667, 0.349], ["H", 0.3333, 0.5, 0.349], ["H", 0.5, 0.8333, 0.349], ["H", 0.6667, 0.6667, 0.349], ["H", 0.6667, 0.1667, 0.349], ["H", 0.8333, 0.5, 0.349], ["H", 0.0, 0.8333, 0.349], ["H", 1.0, 0.3333, 0.349], ["Ga", 0.0008, 0.5009, 0.9992], ["Ga", 0.1641, 0.8343, 0.9979], ["Ga", 0.9977, 0.9973, 0.9999], ["Ga", 0.1705, 0.3336, 0.0005], ["Ga", 0.3325, 0.6689, 0.9995], ["Ga", 0.3348, 0.1679, 0.0016], ["Ga", 0.5033, 0.5097, 0.9988], ["Ga", 0.6668, 0.8388, 0.9999], ["Ga", 0.4954, 0.9982, 0.0003], ["Ga", 0.6665, 0.3278, 0.9987], ["Ga", 0.8311, 0.6619, 0.9998], ["Ga", 0.836, 0.168, 0.0019], ["N", 0.165, 0.6694, 0.0132], ["N", 0.3291, 0.9982, 0.014], ["N", 0.1655, 0.1651, 0.014], ["N", 0.3344, 0.5026, 0.0137], ["N", 0.4982, 0.8337, 0.0142], ["N", 0.5034, 0.3395, 0.0129], ["N", 0.669, 0.6715, 0.0132], ["N", 0.8345, 0.0006, 0.0145], ["N", 0.665, 0.1625, 0.0144], ["N", 0.8326, 0.4962, 0.0135], ["N", 0.9984, 0.8297, 0.0136], ["N", 0.0049, 0.3368, 0.014], ["Ga", 0.1663, 0.6674, 0.056], ["Ga", 0.3322, 0.9989, 0.0566], ["Ga", 0.166, 0.1662, 0.0566], ["Ga", 0.3338, 0.5007, 0.0563], ["Ga", 0.4997, 0.8335, 0.0565], ["Ga", 0.5014, 0.3351, 0.056], ["Ga", 0.6671, 0.6674, 0.0562], ["Ga", 0.8334, 0.9997, 0.0567], ["Ga", 0.6661, 0.1661, 0.0566], ["Ga", 0.8334, 0.4993, 0.0561], ["Ga", 0.0002, 0.8326, 0.0561], ["Ga", 0.0012, 0.3345, 0.0566], ["N", 0.0, 0.5, 0.0706], ["N", 0.1667, 0.8333, 0.0706], ["N", 0.0, 0.0, 0.0706], ["N", 0.1667, 0.3333, 0.0706], ["N", 0.3333, 0.6667, 0.0706], ["N", 0.3333, 0.1667, 0.0706], ["N", 0.5, 0.5, 0.0706], ["N", 0.6667, 0.8333, 0.0706], ["N", 0.5, 0.0, 0.0706], ["N", 0.6667, 0.3333, 0.0706], ["N", 0.8333, 0.6667, 0.0706], ["N", 0.8333, 0.1667, 0.0706], ["Ga", 0.0, 0.5, 0.1132], ["Ga", 0.1667, 0.8333, 0.1132], ["Ga", 0.0, 0.0, 0.1132], ["Ga", 0.1667, 0.3333, 0.1132], ["Ga", 0.3333, 0.6667, 0.1132], ["Ga", 0.3333, 0.1667, 0.1132], ["Ga", 0.5, 0.5, 0.1132], ["Ga", 0.6667, 0.8333, 0.1132], ["Ga", 0.5, 0.0, 0.1132], ["Ga", 0.6667, 0.3333, 0.1132], ["Ga", 0.8333, 0.6667, 0.1132], ["Ga", 0.8333, 0.1667, 0.1132], ["N", 0.1667, 0.6667, 0.1272], ["N", 0.3333, 1.0, 0.1272], ["N", 0.1667, 0.1667, 0.1272], ["N", 0.3333, 0.5, 0.1272], ["N", 0.5, 0.8333, 0.1272], ["N", 0.5, 0.3333, 0.1272], ["N", 0.6667, 0.6667, 0.1272], ["N", 0.8333, 1.0, 0.1272], ["N", 0.6667, 0.1667, 0.1272], ["N", 0.8333, 0.5, 0.1272], ["N", 0.0, 0.8333, 0.1272], ["N", 1.0, 0.3333, 0.1272], ["Ga", 0.1667, 0.6667, 0.1699], ["Ga", 0.3333, 1.0, 0.1699], ["Ga", 0.1667, 0.1667, 0.1699], ["Ga", 0.3333, 0.5, 0.1699], ["Ga", 0.5, 0.8333, 0.1699], ["Ga", 0.5, 0.3333, 0.1699], ["Ga", 0.6667, 0.6667, 0.1699], ["Ga", 0.8333, 1.0, 0.1699], ["Ga", 0.6667, 0.1667, 0.1699], ["Ga", 0.8333, 0.5, 0.1699], ["Ga", 0.0, 0.8333, 0.1699], ["Ga", 1.0, 0.3333, 0.1699], ["N", 0.0, 0.5, 0.1838], ["N", 0.1667, 0.8333, 0.1838], ["N", 0.0, 0.0, 0.1838], ["N", 0.1667, 0.3333, 0.1838], ["N", 0.3333, 0.6667, 0.1838], ["N", 0.3333, 0.1667, 0.1838], ["N", 0.5, 0.5, 0.1838], ["N", 0.6667, 0.8333, 0.1838], ["N", 0.5, 0.0, 0.1838], ["N", 0.6667, 0.3333, 0.1838], ["N", 0.8333, 0.6667, 0.1838], ["N", 0.8333, 0.1667, 0.1838], ["Ga", 0.0, 0.5, 0.2265], ["Ga", 0.1667, 0.8333, 0.2265], ["Ga", 0.0, 0.0, 0.2265], ["Ga", 0.1667, 0.3333, 0.2265], ["Ga", 0.3333, 0.6667, 0.2265], ["Ga", 0.3333, 0.1667, 0.2265], ["Ga", 0.5, 0.5, 0.2265], ["Ga", 0.6667, 0.8333, 0.2265], ["Ga", 0.5, 0.0, 0.2265], ["Ga", 0.6667, 0.3333, 0.2265], ["Ga", 0.8333, 0.6667, 0.2265], ["Ga", 0.8333, 0.1667, 0.2265], ["N", 0.1667, 0.6667, 0.2404], ["N", 0.3333, 1.0, 0.2404], ["N", 0.1667, 0.1667, 0.2404], ["N", 0.3333, 0.5, 0.2404], ["N", 0.5, 0.8333, 0.2404], ["N", 0.5, 0.3333, 0.2404], ["N", 0.6667, 0.6667, 0.2404], ["N", 0.8333, 1.0, 0.2404], ["N", 0.6667, 0.1667, 0.2404], ["N", 0.8333, 0.5, 0.2404], ["N", 0.0, 0.8333, 0.2404], ["N", 1.0, 0.3333, 0.2404], ["H", 0.3333, 1.0, 0.2627], ["H", 0.1667, 0.1667, 0.2627], ["H", 0.3333, 0.5, 0.2627], ["H", 0.5, 0.8333, 0.2627], ["H", 0.6667, 0.6667, 0.2627], ["H", 0.6667, 0.1667, 0.2627], ["H", 0.8333, 0.5, 0.2627], ["H", 0.0, 0.8333, 0.2627], ["H", 1.0, 0.3333, 0.2627], ["O", 0.1483, 0.8308, 0.6528], ["Zr", 0.3195, 0.6053, 0.7473], ["O", 0.2149, 0.6511, 0.7929], ["O", 0.7967, 0.597, 0.8587], ["O", 0.5859, 0.3176, 0.8458], ["O", 0.7824, 0.847, 0.7577], ["O", 0.4323, 0.7367, 0.8459], ["O", 0.7434, 0.3622, 0.7151], ["O", 0.2072, 0.2221, 0.7023], ["O", 0.9771, 0.1824, 0.9056], ["O", 0.9008, 0.2392, 0.7151], ["O", 0.4009, 0.6852, 0.9021], ["O", 0.3097, 0.2209, 0.7913], ["Zr", 0.8724, 0.8171, 0.8646], ["O", 0.9947, 0.2632, 0.8067], ["Zr", 0.8907, 0.2497, 0.8726], ["O", 0.1504, 0.6447, 0.7328], ["Zr", 0.5712, 0.2654, 0.7413], ["Zr", 0.3938, 0.8434, 0.8062], ["O", 0.0964, 0.474, 0.687], ["O", 0.1843, 0.3299, 0.959], ["O", 0.7297, 0.8115, 0.8357], ["O", 0.4144, 0.9686, 0.8416], ["O", 0.0653, 0.0965, 0.7609], ["Zr", 0.7911, 0.8299, 0.679], ["Zr", 0.2903, 0.5278, 0.8704], ["Zr", 0.7365, 0.4605, 0.8187], ["O", 0.3137, 0.1652, 0.9075], ["O", 0.6325, 0.8004, 0.6498], ["O", 0.5623, 0.406, 0.9139], ["O", 0.6591, 0.5743, 0.8031], ["Lu", 0.6699, 0.0989, 0.9355], ["Lu", 0.4338, 0.1576, 0.8158], ["O", 0.2016, 0.3903, 0.7527], ["O", 0.0405, 0.8111, 0.8513], ["Lu", 0.6899, 0.1607, 0.6828], ["O", 0.5856, 0.8675, 0.8019], ["O", 0.7092, 0.6663, 0.706], ["Zr", 0.5332, 0.6531, 0.8189], ["O", 0.6972, 0.326, 0.6531], ["Lu", 0.7712, 0.4616, 0.9294], ["O", 0.537, 0.9978, 0.6544], ["Zr", 0.9796, 0.892, 0.7457], ["O", 0.015, 0.4993, 0.9582], ["Lu", 0.1427, 0.0, 0.6787], ["O", 0.3206, 0.1527, 0.6514], ["O", 0.098, 0.3314, 0.8588], ["Zr", 0.9548, 0.8169, 0.9348], ["Zr", 0.4679, 0.3509, 0.8745], ["O", 0.2112, 0.3411, 0.6497], ["Zr", 0.0395, 0.6549, 0.7714], ["O", 0.9553, 0.9518, 0.7061], ["Zr", 0.3702, 0.3442, 0.938], ["O", 0.2777, 0.4741, 0.8223], ["O", 0.741, 0.0935, 0.8494], ["Zr", 0.1588, 0.7018, 0.6837], ["O", 0.2969, 0.2061, 0.8504], ["O", 0.8577, 0.1808, 0.9621], ["O", 0.6741, 0.9251, 0.7007], ["O", 0.4825, 0.526, 0.8577], ["Lu", 0.9702, 0.2336, 0.7597], ["O", 0.412, 0.818, 0.757], ["O", 0.321, 0.6798, 0.9601], ["O", 0.8562, 0.1811, 0.6538], ["Zr", 0.376, 0.3298, 0.6732], ["Zr", 0.794, 0.0113, 0.8177], ["O", 0.9474, 0.5939, 0.6908], ["Lu", 0.1284, 0.1433, 0.8841], ["O", 0.4955, 0.5312, 0.9578], ["O", 0.423, 0.6479, 0.7109], ["O", 0.6305, 0.3088, 0.7869], ["O", 0.5668, 0.0821, 0.7291], ["O", 0.9675, 0.4346, 0.7633], ["Zr", 0.2811, 0.2561, 0.7491], ["O", 0.3552, 0.1265, 0.7361], ["O", 0.654, 0.8584, 0.9603], ["Zr", 0.9968, 0.6276, 0.8653], ["O", 0.4784, 0.0076, 0.9602], ["Zr", 0.4559, 0.8893, 0.8796], ["O", 0.9801, 0.9967, 0.6521], ["O", 0.1387, 0.8707, 0.7132], ["O", 0.6278, 0.9239, 0.9048], ["O", 0.5082, 0.0775, 0.9038], ["Zr", 0.9549, 0.4504, 0.7181], ["Lu", 0.0423, 0.2565, 0.6797], ["Zr", 0.0823, 0.4692, 0.8187], ["O", 0.3529, 0.8534, 0.6997], ["O", 0.7798, 0.0841, 0.7776], ["O", 0.5294, 0.488, 0.6508], ["O", 0.3032, 0.3793, 0.8989], ["Lu", 0.6571, 0.619, 0.7534], ["O", 0.8979, 0.409, 0.8497], ["Lu", 0.1685, 0.2365, 0.8193], ["O", 0.8255, 0.6408, 0.9593], ["Zr", 0.3212, 0.9304, 0.7392], ["O", 0.9547, 0.5763, 0.8113], ["O", 0.2794, 0.8414, 0.9042], ["Zr", 0.1856, 0.6645, 0.9313], ["Zr", 0.3451, 0.0239, 0.9306], ["O", 0.4096, 0.0082, 0.7844], ["O", 0.1576, 0.8376, 0.9552], ["O", 0.8208, 0.694, 0.6519], ["Zr", 0.487, 0.8069, 0.6783], ["O", 0.1395, 0.8638, 0.7683], ["O", 0.9834, 0.9643, 0.9609], ["Zr", 0.017, 0.3239, 0.9372], ["O", 0.4898, 0.4002, 0.7493], ["O", 0.3104, 0.6895, 0.6524], ["Lu", 0.6373, 0.9328, 0.7489], ["O", 0.6783, 0.3042, 0.9598], ["O", 0.1645, 0.6076, 0.8537], ["Lu", 0.7196, 0.5019, 0.6799], ["O", 0.0179, 0.9346, 0.8983], ["O", 0.9764, 0.0414, 0.8434], ["O", 0.3433, 0.1746, 0.9614], ["O", 0.9798, 0.6465, 0.9097], ["O", 0.5163, 0.3274, 0.6985], ["O", 0.8769, 0.6629, 0.7547], ["O", 0.8234, 0.3007, 0.9103], ["Zr", 0.5874, 0.7427, 0.9258], ["O", 0.7593, 0.7491, 0.9082], ["O", 0.1285, 0.4896, 0.9077], ["O", 0.4785, 0.6288, 0.7749]]}, "definitions": "The barrier for holes is the channel's valence edge less the insulator's, and that for electrons is the insulator's conduction edge less the channel's. By our own rule, the glass's valence edge passes over one filled level for every 20 anions, which in oxides usually puts it 0.2 to 0.7 eV under the highest, and with nitrogen can put it further. Its conduction edge passes over up to as many empty levels that are spread over fewer than ten atoms.", "run_times": ["r²SCAN and HSE06 on the channel's crystal (4 atoms): 11 s on 16 vCPUs (Intel Xeon).", "melt, quench and vibrations of the glass with PET-MAD, 6 runs (97 atoms): 1,936 to 2,027 s each on 4 vCPUs (AMD EPYC).", "r²SCAN relaxation of the glass in the DFT code, 6 runs (97 atoms): 131 to 505 s each on 16 vCPUs (AMD EPYC, Intel Xeon).", "levels of the glass in the DFT code, once with HSE06 and twice with dielectric-dependent PBE0, 6 runs (97 atoms): 249 to 552 s each on 16 vCPUs (AMD EPYC, Intel Xeon).", "melt and quench of the insulator on the channel with PET-MAD, 10 runs (291 atoms): 719 to 1,577 s each on 16 vCPUs (AMD EPYC, Intel Xeon).", "r²SCAN relaxation of the stack in the DFT code, 10 runs (381 atoms): 461 to 874 s each on 16 vCPUs (AMD EPYC, Intel Xeon)."]}